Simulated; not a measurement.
{"formula": "Ac3Pt4Si2", "space_group": "C2/m", "property": "optical response and colour of a metal", "method": {"name": "r²SCAN", "program": "dft", "known_error": "In our tests on 21 metals, its reflectance near 633 nm missed the measured one by 4 percentage points in the median, but by 19 to 28 in copper, TiN and AuAl₂, and in an earlier test by 38 in VN."}, "notes": ["The spectrum is that of independent particles, without local fields or spin–orbit coupling. The free electrons' damping isn't calculated, but taken as 0.1 eV. The transitions between bands are smeared by 0.1 eV, and their lifetimes, which would smooth peaks and dips, are left out.", "A reflectance is a flat surface's at normal incidence, and the colour is that of its mirror reflection in daylight. They and ε are means over polarisations. The film is free-standing and has that mean ε, and the sunlight is AM1.5G. The sphere is far smaller than the wavelength, and a value for a range is a mean over photon energy.", "The lowest plasmon is taken as the first energy at which ε₁ rises through zero with an ε₂ under 2, or under 5 if that zero is sharp. The strongest peak of energy loss can lie far higher. Over 8 eV ε₁ often grazes zero, so the plasmon can be many eV wide, and another zero could have counted. Its energy hasn't been tested against measurement."], "values": {"unscreened_plasma_energy_of_free_electrons_eV": 3.22, "least_unscreened_plasma_energy_over_polarisations_eV": 2.24, "polarisation_of_plasmon_and_onset": "in the direction in which the crystal conducts best", "lowest_plasmon_eV": 12.6, "interband_onset_eV": null, "reflectance_percent": {"450 nm": 42, "550 nm": 52, "633 nm": 58, "650 nm": 59}, "permittivity_at_633_nm": {"ε1": -6.6, "ε2": 14}, "interband_ε2": {"0.5 eV": 66, "0.75 eV": 50, "1 eV": 37, "1.25 eV": 27, "1.5 eV": 22, "2 eV": 13, "3 eV": 7.7, "5 eV": 7.0}, "plasmonic_quality_−ε1/ε2_at_633_nm": 0.47, "colour_CIELAB": {"L*": 78, "a*": 1, "b*": 11, "C*": 11}, "sunlight_absorbed_by_an_opaque_piece_percent": 43, "daylight_through_a_10_nm_film_percent": 36, "width_of_hyperbolic_range_eV": 0.0, "absorption_of_a_small_sphere_in_water_um2_per_um3": {"400 to 700 nm": 23, "700 to 1350 nm": 5.5}, "mean_interband_ε2_from_800_to_2500_nm": 39}, "structure": {"cell": {"a": 11.681, "b": 4.308, "c": 8.791, "beta": 101.4}, "sites": [["Ac", "2a", 0, 0, 0], ["Ac", "4i", 0.3339, 0, 0.3292], ["Pt", "4i", 0.0604, 0, 0.3768], ["Pt", "4i", 0.2876, 0, 0.9239], ["Si", "4i", 0.3912, 0, 0.7146]], "relaxed_in": "r²SCAN", "starting_structure": "a calculated one from the Alexandria database"}, "ground_state": {"method": "r²SCAN", "program": "dft", "energy_above_hull_meV_per_atom": 18, "magnetic_order": "none"}, "notes_on_the_results": {"notes": ["The free electrons' plasma energy is 3.22 eV (3.9 along b, 3.3 at 27° from c and 2.2 at 38° from a). The plasmon is given for light polarised in the direction in which the crystal conducts best. That polarisation's ε₁ first rises through zero at 3.39 eV, but with an ε₂ of 7.7 that is too damped to count as a plasmon. The lowest zero that is sharp, or has little loss, is the plasmon at 12.60 eV.", "For light polarised in the direction in which the crystal conducts best, the ε₂ of the transitions between bands is already over 1 at 0.3 eV, the lowest energy that is looked at, so no onset is given. A clear window, in which it stays under 1 just above the plasmon, is looked for only where the plasmon lies under 5 eV.", "At 633 nm, by axis, ε is −12 + 16i along b, −9.6 + 15i at 25° from c and 2.4 + 12i at 37° from a. Depending on the polarisation, the reflectance runs from 42 to 69%, a contrast of 27 points.", "The absorption of a small sphere of it in water has no strong, clear peak between 0.5 and 5 eV, but rises to 63 μm² per μm³ by 5 eV. The sphere's plasmon needs ε₁ near −3.5 and a small ε₂.", "From 4.09 eV to 7.19 eV, ε₁ is negative for one polarisation and positive for another, and that is the widest of several such stretches. But to count as hyperbolic it has to be larger in size than ε₂ in both, and no such range is 0.05 eV wide. Within that stretch it comes nearest at 5.92 eV, where ε is −0.91 + 4.6i along b and 1.0 + 5.3i at 48° from c."]}, "run_times": {"this_property": ["r²SCAN single point with independent-particle optics (9 atoms, 300 k-points, 117 empty bands, k·p interpolation between the k-points): 61 min on 4 vCPUs (Intel Xeon)."]}}